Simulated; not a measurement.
{"series": "Scattering at the faces of Ir (fcc), with one adsorbed S in the cell", "what_changes": "the face", "about": "These values are gathered from the members' own records, and the series may have further members that aren't given here. A pair of members is compared in the methods that have both. The methods disagree on it if two put it in opposite orders, each by more than any stated margin, and it's otherwise too close to tell if one is within that margin. Signs are counted likewise. A percentage is null where the mean size is within the margin. Agreement between methods doesn't show that they're right.", "quantities": [{"quantity": "the defect's cross-section, in Å²", "methods_and_checks": ["Plane-wave PAW DFT in the DFT code gave the probabilities with which the face reflects each Bloch state at the Fermi level of a half-infinite crystal into each other one. Boltzmann's equation then gave what that costs a current along the face, with the crystal's own band velocities and one mean free path for all states. Nothing is fitted. Structures were relaxed in r²SCAN (with rVV10 under a sheet), in cells about 1 nm wide, but for steps and ordered layers. A learned potential first relaxed any defects and roughness, and annealed or melted any cover that was laid at random, which may have ordered. All methods share those structures. Faces and their endings were chosen by their geometry, and not by their energies. drift_lost is 0 for a face that keeps every electron's velocity along it, and 1 for a diffuse one, and it passes 1 where electrons are turned back. One minus it is the specularity that gives a thick film the same resistivity under Fuchs' boundary condition on this crystal's own Fermi surface. That isn't the one that the free-electron formula would fit, nor the share that keeps its wavevector. The added resistivity times the thickness is for one such face on a film that is much thicker than the mean free path, and doesn't depend on that path. Both are means over the current's directions in the face, unless one is named. A point defect's cross-section is the rise in drift_lost over the flat bare face's, times the area for each defect. The atoms are frozen. Left out are roughness on scales beyond the cell, any conduction by surface states or by a covering layer itself, collisions while an electron lingers at the face, and a thin film's own quantised bands. This method missed its lab check. The main method differed from 14 measured rises in resistivity of thin single-crystal films, of 6 elemental metals, by a factor of 1.8 on average (all too low), with a guessed roughness or cover and the other face diffuse. In the one magnet it was over fourfold too low. It differed from 12 measured effects of covering or roughening a face by a factor of 2.0 on average, and on differences between one metal's covers did hardly better than predicting none. Nearly all of those measurements are from one laboratory. No compound has a firm check. Earlier calculations of scattering at faces missed too. For adsorbates in eight small cells, a cutoff of 570 eV, a thicker slab and a denser self-consistent mesh each moved drift_lost by at most 1.5%, four times the summed k-points by at most 3% (but one bare face's by 7%), and a deeper and finer relaxation by at most 6%. Cells 1.5 times as wide moved it by at most 3% for four rough faces and by +13% for an oxidised one, and raised four lone adsorbates' cross-sections by 0 to 23%. A smearing of 0.2 eV can itself change a face's reflections. Quantum wave packets, in tight-binding models fitted to DFT, were run on wide unrelaxed films 4 to 10 nm thick, with a lifetime of 15 fs. Their rise over the bulk's resistivity was the following multiple of this model's for the same finite film: 1.07 to 1.4 for rough Cu(111) and Cu(100), 1.4 to 1.6 for rough Rh(111), 1.6 to 2.4 for rough Mo(100), 0.8 to 0.9 for flat Cu(111), 1.2 to 1.3 for flat Rh(111), and 1.6 to 1.9 for flat Mo(100). On flat Cu(100) they gave a rise of 2 to 4%, where this model gives under 0.5%."], "members": [{"member": "Ir(111)", "note": "It has one in each 102 Å².", "r²SCAN": 21.6, "PBEsol": 19.7, "LAK": 23.6, "PBEsol+SOC": 18.9}, {"member": "Ir(100)", "note": "It has one in each 118 Å².", "r²SCAN": 21.7, "PBEsol": 22.9, "LAK": 21.7, "PBEsol+SOC": 24.8}], "agreement": {"margin": 1.5, "all methods": {"on_each_member's_sign": {"agree": 2, "disagree": 0}, "on_each_pair's_order": {"agree": 0, "disagree": 1}}, "PBEsol against r²SCAN": {"on_each_member's_sign": {"agree": 2, "disagree": 0}, "on_each_pair's_order": {"agree": 0, "disagree": 0, "too_close_to_tell": 1}, "mean_difference": -0.35, "mean_absolute_difference_as_percent_of_the_mean_size": 7.2, "mean_absolute_difference_in_changes_between_members_as_percent_of_their_mean_size": null}, "LAK against r²SCAN": {"on_each_member's_sign": {"agree": 2, "disagree": 0}, "on_each_pair's_order": {"agree": 0, "disagree": 0, "too_close_to_tell": 1}, "mean_difference": 1.0, "mean_absolute_difference_as_percent_of_the_mean_size": 4.6, "mean_absolute_difference_in_changes_between_members_as_percent_of_their_mean_size": null}, "PBEsol+SOC against r²SCAN": {"on_each_member's_sign": {"agree": 2, "disagree": 0}, "on_each_pair's_order": {"agree": 0, "disagree": 0, "too_close_to_tell": 1}, "mean_difference": 0.2, "mean_absolute_difference_as_percent_of_the_mean_size": 13.4, "mean_absolute_difference_in_changes_between_members_as_percent_of_their_mean_size": null}}}, {"quantity": "the rise in resistivity times thickness for one defect on each nm², in µΩ cm nm", "methods_and_checks": ["Plane-wave PAW DFT in the DFT code gave the probabilities with which the face reflects each Bloch state at the Fermi level of a half-infinite crystal into each other one. Boltzmann's equation then gave what that costs a current along the face, with the crystal's own band velocities and one mean free path for all states. Nothing is fitted. Structures were relaxed in r²SCAN (with rVV10 under a sheet), in cells about 1 nm wide, but for steps and ordered layers. A learned potential first relaxed any defects and roughness, and annealed or melted any cover that was laid at random, which may have ordered. All methods share those structures. Faces and their endings were chosen by their geometry, and not by their energies. drift_lost is 0 for a face that keeps every electron's velocity along it, and 1 for a diffuse one, and it passes 1 where electrons are turned back. One minus it is the specularity that gives a thick film the same resistivity under Fuchs' boundary condition on this crystal's own Fermi surface. That isn't the one that the free-electron formula would fit, nor the share that keeps its wavevector. The added resistivity times the thickness is for one such face on a film that is much thicker than the mean free path, and doesn't depend on that path. Both are means over the current's directions in the face, unless one is named. A point defect's cross-section is the rise in drift_lost over the flat bare face's, times the area for each defect. The atoms are frozen. Left out are roughness on scales beyond the cell, any conduction by surface states or by a covering layer itself, collisions while an electron lingers at the face, and a thin film's own quantised bands. This method missed its lab check. The main method differed from 14 measured rises in resistivity of thin single-crystal films, of 6 elemental metals, by a factor of 1.8 on average (all too low), with a guessed roughness or cover and the other face diffuse. In the one magnet it was over fourfold too low. It differed from 12 measured effects of covering or roughening a face by a factor of 2.0 on average, and on differences between one metal's covers did hardly better than predicting none. Nearly all of those measurements are from one laboratory. No compound has a firm check. Earlier calculations of scattering at faces missed too. For adsorbates in eight small cells, a cutoff of 570 eV, a thicker slab and a denser self-consistent mesh each moved drift_lost by at most 1.5%, four times the summed k-points by at most 3% (but one bare face's by 7%), and a deeper and finer relaxation by at most 6%. Cells 1.5 times as wide moved it by at most 3% for four rough faces and by +13% for an oxidised one, and raised four lone adsorbates' cross-sections by 0 to 23%. A smearing of 0.2 eV can itself change a face's reflections. Quantum wave packets, in tight-binding models fitted to DFT, were run on wide unrelaxed films 4 to 10 nm thick, with a lifetime of 15 fs. Their rise over the bulk's resistivity was the following multiple of this model's for the same finite film: 1.07 to 1.4 for rough Cu(111) and Cu(100), 1.4 to 1.6 for rough Rh(111), 1.6 to 2.4 for rough Mo(100), 0.8 to 0.9 for flat Cu(111), 1.2 to 1.3 for flat Rh(111), and 1.6 to 1.9 for flat Mo(100). On flat Cu(100) they gave a rise of 2 to 4%, where this model gives under 0.5%."], "members": [{"member": "Ir(111)", "note": "It has one in each 102 Å².", "r²SCAN": 1.27, "PBEsol": 1.16, "LAK": 1.4, "PBEsol+SOC": 1.18}, {"member": "Ir(100)", "note": "It has one in each 118 Å².", "r²SCAN": 1.61, "PBEsol": 1.68, "LAK": 1.63, "PBEsol+SOC": 1.91}], "agreement": {"margin": 0.2, "all methods": {"on_each_member's_sign": {"agree": 2, "disagree": 0}, "on_each_pair's_order": {"agree": 1, "disagree": 0}}, "PBEsol against r²SCAN": {"on_each_member's_sign": {"agree": 2, "disagree": 0}, "on_each_pair's_order": {"agree": 1, "disagree": 0}, "mean_difference": -0.02, "mean_absolute_difference_as_percent_of_the_mean_size": 6.2, "mean_absolute_difference_in_changes_between_members_as_percent_of_their_mean_size": 52.9}, "LAK against r²SCAN": {"on_each_member's_sign": {"agree": 2, "disagree": 0}, "on_each_pair's_order": {"agree": 1, "disagree": 0}, "mean_difference": 0.075, "mean_absolute_difference_as_percent_of_the_mean_size": 5.2, "mean_absolute_difference_in_changes_between_members_as_percent_of_their_mean_size": 32.4}, "PBEsol+SOC against r²SCAN": {"on_each_member's_sign": {"agree": 2, "disagree": 0}, "on_each_pair's_order": {"agree": 1, "disagree": 0}, "mean_difference": 0.105, "mean_absolute_difference_as_percent_of_the_mean_size": 13.5, "mean_absolute_difference_in_changes_between_members_as_percent_of_their_mean_size": 114.7}}}]}